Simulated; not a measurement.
{"series": "A free film of brookite (Pbca) TiO2 with (111) faces, at its crystal's own lattice, bare", "what_changes": "the thickness", "about": "These values are gathered from the members' own records, and the series may have further members that aren't given here. A pair of members is compared in the methods that have both. The methods disagree on it if two put it in opposite orders, each by more than any stated margin, and it's otherwise too close to tell if one is within that margin. Signs are counted likewise. A percentage is null where the mean size is within the margin. Agreement between methods doesn't show that they're right.", "quantities": [{"quantity": "the mean surface energy of its two faces, in J/m²", "methods_and_checks": ["Single points, in VASP unless another code is named, on r²SCAN+rVV10 structures that the learned potential PET-MAD searched, at 0 K with static nuclei. One-shot HSE06 is HSE06's energy and levels on r²SCAN+rVV10's orbitals, without self-consistency. r²SCAN+rVV10's bare surface energies, as means over Wulff shapes, against 17 measured on oxides, nearly all by calorimetry on powders: 28% off on average (our mark is 25%), and 7 are too large in size; the changes between them are 79% off (mark 50%), and 37 of 49 go the right way. This missed our marks. The measurements disagree too: monoclinic ZrO2 has 3.45 J/m² by its heat of solution (Radha et al., 2009), and 1.93 by that of adsorbing water (Drazin and Castro, 2015). r²SCAN+rVV10's shifts of the outer atoms, against 18 from diffraction on TiO2, Al2O3, MgO and ZnO: 64% off on average (our mark is 40%), and 12 are too large in size; 16 of 18 have the right sign. This missed our marks. A search with twice the effort, from another seed, found a lower form, by over 0.02 J/m², in 0 of 40 bare films that keep their phase. The largest gain was 0.00 J/m², or 0% of their mean surface energy. The records give the forms so found, but a film with no such start may have missed as much."], "members": [{"member": "2 layers", "note": "Its cut leaves two unlike faces.", "r²SCAN+rVV10": 1.206, "r²SCAN": 0.99, "PBEsol": 0.883, "LDA": 1.123, "one-shot HSE06": 0.855}, {"member": "3 layers", "r²SCAN+rVV10": 1.196, "r²SCAN": 0.981, "PBEsol": 0.875, "LDA": 1.098, "one-shot HSE06": 0.848}, {"member": "4 layers", "r²SCAN+rVV10": 1.216, "r²SCAN": 0.997, "PBEsol": 0.892, "LDA": 1.117, "one-shot HSE06": 0.866}, {"member": "5 layers", "r²SCAN+rVV10": 1.218, "r²SCAN": 0.999, "PBEsol": 0.893, "LDA": 1.117, "one-shot HSE06": 0.868}, {"member": "6 layers", "r²SCAN+rVV10": 1.215, "r²SCAN": 0.996, "PBEsol": 0.89, "LDA": 1.115, "one-shot HSE06": 0.866}], "agreement": {"margin": 0.02, "all methods": {"on_each_member's_sign": {"agree": 5, "disagree": 0}, "on_each_pair's_order": {"agree": 0, "disagree": 0, "too_close_to_tell": 10}}, "r²SCAN against r²SCAN+rVV10": {"on_each_member's_sign": {"agree": 5, "disagree": 0}, "on_each_pair's_order": {"agree": 0, "disagree": 0, "too_close_to_tell": 10}, "mean_difference": -0.218, "mean_absolute_difference_as_percent_of_the_mean_size": 18.0, "mean_absolute_difference_in_changes_between_members_as_percent_of_their_mean_size": null}, "PBEsol against r²SCAN+rVV10": {"on_each_member's_sign": {"agree": 5, "disagree": 0}, "on_each_pair's_order": {"agree": 0, "disagree": 0, "too_close_to_tell": 10}, "mean_difference": -0.324, "mean_absolute_difference_as_percent_of_the_mean_size": 26.7, "mean_absolute_difference_in_changes_between_members_as_percent_of_their_mean_size": null}, "LDA against r²SCAN+rVV10": {"on_each_member's_sign": {"agree": 5, "disagree": 0}, "on_each_pair's_order": {"agree": 0, "disagree": 0, "too_close_to_tell": 10}, "mean_difference": -0.0962, "mean_absolute_difference_as_percent_of_the_mean_size": 7.9, "mean_absolute_difference_in_changes_between_members_as_percent_of_their_mean_size": null}, "one-shot HSE06 against r²SCAN+rVV10": {"on_each_member's_sign": {"agree": 5, "disagree": 0}, "on_each_pair's_order": {"agree": 0, "disagree": 0, "too_close_to_tell": 10}, "mean_difference": -0.35, "mean_absolute_difference_as_percent_of_the_mean_size": 28.9, "mean_absolute_difference_in_changes_between_members_as_percent_of_their_mean_size": null}}}, {"quantity": "the film's energy over the compound's usual crystal, in meV per cation", "methods_and_checks": ["Single points, in VASP unless another code is named, on r²SCAN+rVV10 structures that the learned potential PET-MAD searched, at 0 K with static nuclei. One-shot HSE06 is HSE06's energy and levels on r²SCAN+rVV10's orbitals, without self-consistency. r²SCAN+rVV10's bare surface energies, as means over Wulff shapes, against 17 measured on oxides, nearly all by calorimetry on powders: 28% off on average (our mark is 25%), and 7 are too large in size; the changes between them are 79% off (mark 50%), and 37 of 49 go the right way. This missed our marks. The measurements disagree too: monoclinic ZrO2 has 3.45 J/m² by its heat of solution (Radha et al., 2009), and 1.93 by that of adsorbing water (Drazin and Castro, 2015). r²SCAN+rVV10's shifts of the outer atoms, against 18 from diffraction on TiO2, Al2O3, MgO and ZnO: 64% off on average (our mark is 40%), and 12 are too large in size; 16 of 18 have the right sign. This missed our marks. A search with twice the effort, from another seed, found a lower form, by over 0.02 J/m², in 0 of 40 bare films that keep their phase. The largest gain was 0.00 J/m², or 0% of their mean surface energy. The records give the forms so found, but a film with no such start may have missed as much."], "members": [{"member": "2 layers", "note": "Its cut leaves two unlike faces.", "r²SCAN+rVV10": 679.9, "r²SCAN": 542.7, "PBEsol": 467.8, "LDA": 616.3, "one-shot HSE06": 451.0}, {"member": "3 layers", "r²SCAN+rVV10": 444.4, "r²SCAN": 348.6, "PBEsol": 294.7, "LDA": 390.6, "one-shot HSE06": 283.5}, {"member": "4 layers", "r²SCAN+rVV10": 335.0, "r²SCAN": 259.0, "PBEsol": 215.3, "LDA": 290.7, "one-shot HSE06": 207.2}, {"member": "5 layers", "r²SCAN+rVV10": 265.3, "r²SCAN": 201.9, "PBEsol": 164.2, "LDA": 226.2, "one-shot HSE06": 157.6}, {"member": "6 layers", "r²SCAN+rVV10": 218.0, "r²SCAN": 162.9, "PBEsol": 129.3, "LDA": 182.9, "one-shot HSE06": 123.9}], "agreement": {"margin": 3.0, "all methods": {"on_each_member's_sign": {"agree": 5, "disagree": 0}, "on_each_pair's_order": {"agree": 10, "disagree": 0}}, "r²SCAN against r²SCAN+rVV10": {"on_each_member's_sign": {"agree": 5, "disagree": 0}, "on_each_pair's_order": {"agree": 10, "disagree": 0}, "mean_difference": -85.5, "mean_absolute_difference_as_percent_of_the_mean_size": 22.0, "mean_absolute_difference_in_changes_between_members_as_percent_of_their_mean_size": 17.8}, "PBEsol against r²SCAN+rVV10": {"on_each_member's_sign": {"agree": 5, "disagree": 0}, "on_each_pair's_order": {"agree": 10, "disagree": 0}, "mean_difference": -134.0, "mean_absolute_difference_as_percent_of_the_mean_size": 34.6, "mean_absolute_difference_in_changes_between_members_as_percent_of_their_mean_size": 26.8}, "LDA against r²SCAN+rVV10": {"on_each_member's_sign": {"agree": 5, "disagree": 0}, "on_each_pair's_order": {"agree": 10, "disagree": 0}, "mean_difference": -47.2, "mean_absolute_difference_as_percent_of_the_mean_size": 12.1, "mean_absolute_difference_in_changes_between_members_as_percent_of_their_mean_size": 6.5}, "one-shot HSE06 against r²SCAN+rVV10": {"on_each_member's_sign": {"agree": 5, "disagree": 0}, "on_each_pair's_order": {"agree": 10, "disagree": 0}, "mean_difference": -144.0, "mean_absolute_difference_as_percent_of_the_mean_size": 37.0, "mean_absolute_difference_in_changes_between_members_as_percent_of_their_mean_size": 29.3}}}, {"quantity": "the film's gap, in eV", "methods_and_checks": ["Single points, in VASP unless another code is named, on r²SCAN+rVV10 structures that the learned potential PET-MAD searched, at 0 K with static nuclei. One-shot HSE06 is HSE06's energy and levels on r²SCAN+rVV10's orbitals, without self-consistency. The crystals' ionisation energies in HSE06, one-shot or self-consistent, against 9 from photoemission on oxides and GaN: 7% off on average (our mark is 10%), and 3 are too large in size; the changes between them are 71% off (mark 50%), and 24 of 27 go the right way. This missed our marks. A search with twice the effort, from another seed, found a lower form, by over 0.02 J/m², in 0 of 40 bare films that keep their phase. The largest gain was 0.00 J/m², or 0% of their mean surface energy. The records give the forms so found, but a film with no such start may have missed as much. One-shot gaps are wider than self-consistent ones by 10% in TiO2, 32% in CeO2, and within 5% of them in our other compounds that had both."], "members": [{"member": "2 layers", "note": "Its cut leaves two unlike faces.", "r²SCAN+rVV10": 3.13, "one-shot HSE06": 4.71}, {"member": "3 layers", "r²SCAN+rVV10": 2.98, "one-shot HSE06": 4.52}, {"member": "4 layers", "r²SCAN+rVV10": 2.88, "one-shot HSE06": 4.42}, {"member": "5 layers", "r²SCAN+rVV10": 2.81, "one-shot HSE06": 4.33}, {"member": "6 layers", "r²SCAN+rVV10": 2.78, "one-shot HSE06": 4.3}], "agreement": {"margin": 0.05, "one-shot HSE06 against r²SCAN+rVV10": {"on_each_member's_sign": {"agree": 5, "disagree": 0}, "on_each_pair's_order": {"agree": 9, "disagree": 0, "too_close_to_tell": 1}, "mean_difference": 1.54, "mean_absolute_difference_as_percent_of_the_mean_size": 52.8, "mean_absolute_difference_in_changes_between_members_as_percent_of_their_mean_size": 16.1}}}, {"quantity": "the crystal's ionisation energy through the film's faces, as their mean, in eV", "methods_and_checks": ["Single points, in VASP unless another code is named, on r²SCAN+rVV10 structures that the learned potential PET-MAD searched, at 0 K with static nuclei. One-shot HSE06 is HSE06's energy and levels on r²SCAN+rVV10's orbitals, without self-consistency. The crystals' ionisation energies in HSE06, one-shot or self-consistent, against 9 from photoemission on oxides and GaN: 7% off on average (our mark is 10%), and 3 are too large in size; the changes between them are 71% off (mark 50%), and 24 of 27 go the right way. This missed our marks. A search with twice the effort, from another seed, found a lower form, by over 0.02 J/m², in 0 of 40 bare films that keep their phase. The largest gain was 0.00 J/m², or 0% of their mean surface energy. The records give the forms so found, but a film with no such start may have missed as much. One-shot gaps are wider than self-consistent ones by 10% in TiO2, 32% in CeO2, and within 5% of them in our other compounds that had both."], "members": [{"member": "2 layers", "note": "Its cut leaves two unlike faces.", "r²SCAN+rVV10": 7.36, "one-shot HSE06": 8.04}, {"member": "3 layers", "r²SCAN+rVV10": 7.47, "one-shot HSE06": 8.15}, {"member": "4 layers", "r²SCAN+rVV10": 7.57, "one-shot HSE06": 8.25}, {"member": "5 layers", "r²SCAN+rVV10": 7.62, "one-shot HSE06": 8.31}, {"member": "6 layers", "r²SCAN+rVV10": 7.61, "one-shot HSE06": 8.29}], "agreement": {"margin": 0.05, "one-shot HSE06 against r²SCAN+rVV10": {"on_each_member's_sign": {"agree": 5, "disagree": 0}, "on_each_pair's_order": {"agree": 7, "disagree": 0, "too_close_to_tell": 3}, "mean_difference": 0.682, "mean_absolute_difference_as_percent_of_the_mean_size": 9.1, "mean_absolute_difference_in_changes_between_members_as_percent_of_their_mean_size": 3.0}}}, {"quantity": "the mean surface stress, in N/m", "methods_and_checks": ["Single points, in VASP unless another code is named, on r²SCAN+rVV10 structures that the learned potential PET-MAD searched, at 0 K with static nuclei. One-shot HSE06 is HSE06's energy and levels on r²SCAN+rVV10's orbitals, without self-consistency. It hasn't been checked against measurements. A search with twice the effort, from another seed, found a lower form, by over 0.02 J/m², in 0 of 40 bare films that keep their phase. The largest gain was 0.00 J/m², or 0% of their mean surface energy. The records give the forms so found, but a film with no such start may have missed as much."], "members": [{"member": "2 layers", "note": "Its cut leaves two unlike faces.", "r²SCAN+rVV10": 0.9}, {"member": "3 layers", "r²SCAN+rVV10": 0.05}, {"member": "4 layers", "r²SCAN+rVV10": 0.22}, {"member": "5 layers", "r²SCAN+rVV10": 0.2}, {"member": "6 layers", "r²SCAN+rVV10": 0.21}]}]}